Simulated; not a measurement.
{"material": "amorphous SiO₂/largely crystalline HfO₂ with an oxide layer of 50% Pr and 50% Ti, at 3.6×10¹⁴ cations/cm²", "family": "thinner and thicker dipole layers between amorphous silica and largely crystalline hafnia", "design": {"dopant": "Pr", "codopant": "Ti", "share": 50, "cations": 4}, "added_cations_1e14_per_cm2": {"Pr": 1.81, "Ti": 1.81}, "method": "Learned potentials made this structure. NEP89 quenched the two films, and PET-MAD relaxed them, and then, with every mass set to 25 u, melted the middle of the stack at 5000 K, held it at 3200 K for 4.5 ps, cooled it to 1400 K in 9 ps and then to 100 K, and relaxed it. r²SCAN in our DFT code at 500 eV (PAW, Γ point, dipole correction) then relaxed it for up to 12 steps, towards 0.12 eV/Å. Atoms tagged 0 stayed where the potentials put them, and those tagged 2 moved as one body. The undoped stacks' and crystalline oxides' values were calculated beforehand in our DFT code, with the same PAW files. A threshold shift is the vacuum step of a blank, which is the same stack with a layer of HfO₂, less this stack's. The learned potential is poor for open 4f shells, so it melted La in place of Pr, and only the DFT relaxation tells the two apart. There Pr is trivalent, with its 4f electrons held in the core, so their levels are left out of the gap. The blank's layer has as many cations as this one. What HSE06 adds to the blank is taken from a blank with eight. No cell was tested for whether bonds still join the silica to the hafnia.", "check_against_measurements": "At this dose the method failed its check. With La, Al and Y, mean shifts from the blank were 0.165 V off, where predicting no shift gives 0.166, though the three came out in the measured order. From the stack with no layer, which wasn't the check's zero, they were 0.05 V off. The measured values were interpolated or scaled from other doses, and the other elements and quantities are unchecked at this one. No measured shift was compared for Pr. Measured with Ti alone, in other stacks: about +0.25 V for 1 nm of its oxide (Maeng et al., Applied Physics Letters 96, 082905, 2010).", "limits": "There is no silicon channel, gate metal or fixed charge, and the layer was put at the interface by hand. The potentials have no explicit long-range electrostatics. PET-MAD's energies favour large dipoles more than r²SCAN's do, so it probably exaggerates differences between layers. The slab's free faces can set its gap. The melt's height is fixed by an assumed volume for each oxide, which the added thickness mostly repeats.", "note": "This is one small glass. Its step scatters from glass to glass by 0.6 to 1.2 V, depending on the layer, so only the mean of many is a prediction. A state's shares are as our DFT code divides it among the atoms, and another division would give other shares.", "caution": "Some of these results are doubtful; see the notes after them.", "zero_of_the_shifts": "The blank only adds HfO₂ to HfO₂, which should shift nothing, yet its vacuum step lies 0.21 ± 0.05 V from that of the stack with no layer, for an unknown cause. So the zero of these shifts is unsure by about that much, and those from the blank were mostly more negative than the measured ones.", "threshold_shift_of_all_cells_V": {"mean": -0.266, "standard_error": 0.067, "cells": 128, "mean_from_the_stack_with_no_layer": -0.053}, "r2SCAN": {"vacuum_step_hafnia_less_silica_eV": -1.175, "slab_gap_eV": 3.239, "highest_filled_state_shares": {"O": 0.96, "Si": 0.0, "Hf": 0.04, "Ti": 0.0, "Pr": 0.0}, "lowest_empty_state_shares": {"O": 0.26, "Si": 0.0, "Hf": 0.1, "Ti": 0.62, "Pr": 0.01}, "threshold_shift_V": 0.115, "largest_force_left_eV_per_angstrom": 0.478, "dopants": {"Pr": {"effective_coordination_number": 4.44, "oxygen_bond_angstrom": 2.365, "share_of_its_oxygens_on_Si": 0.44, "share_of_its_oxygens_on_Hf": 0.44}, "Ti": {"effective_coordination_number": 4.1, "oxygen_bond_angstrom": 1.855, "share_of_its_oxygens_on_Si": 0.11, "share_of_its_oxygens_on_Hf": 0.78}}, "Si_O_Si_bridges": 43, "oxygens_on_one_Si": 10, "O_O_bonds": 0}, "structure_from_the_learned_potentials": {"cell_angstrom": [10.5, 10.5, 28.0], "elements": "O O Si O O O O Si Si O O Si O O O Si O O Si Si Si O O Si O O O Si O O Si Si O O O O O Si Si O O O Si Si O O Si O O Si O O O O O O O O O Si O Si Si O O O O Si Si O O Si Hf O O O Hf Hf O O O Hf O Hf O Hf Hf O O Hf Hf O O O O Hf O O O O Hf Hf O Hf Hf O O O O O O O O O Hf Hf Hf Hf O O O O O Hf O O Hf O O O O Hf O O O Hf Hf O O O Hf O O O O O Ti O O Ti O Pr Pr O O", "tags": "10001011101011000110110111110011001110110101000100010101111001010000100011221212111121222222212221121212211211221112122212211111111212221122122111111111111", "positions_angstrom": [[9.609, 2.292, 11.055], [0.514, 7.755, 8.07], [7.578, 5.099, 6.109], [5.448, 2.96, 7.463], [10.409, 10.464, 11.359], [6.96, 9.418, 5.892], [9.939, 8.05, 11.628], [9.016, 2.565, 12.545], [2.607, 0.576, 9.465], [1.35, 4.02, 5.525], [1.629, 9.162, 12.979], [0.034, 3.964, 6.509], [1.237, 1.411, 9.66], [1.814, 7.024, 11.751], [3.249, 5.728, 5.755], [6.077, 6.374, 8.363], [7.47, 6.648, 5.535], [9.666, 6.433, 9.625], [10.226, 1.076, 10.175], [3.808, 7.034, 6.519], [6.916, 0.579, 12.25], [7.506, 2.003, 12.732], [5.039, 7.69, 5.69], [9.655, 1.72, 15.529], [1.692, 4.364, 12.158], [8.073, 8.69, 9.743], [7.464, 0.446, 10.726], [5.147, 4.933, 10.715], [6.71, 7.757, 7.796], [0.316, 5.029, 7.7], [6.958, 9.906, 9.574], [2.725, 7.922, 12.7], [4.504, 6.445, 7.893], [2.979, 3.756, 7.596], [9.846, 1.971, 13.844], [3.134, 0.077, 10.894], [7.836, 6.716, 11.59], [4.164, 3.02, 8.42], [8.839, 7.472, 10.582], [8.868, 0.363, 16.051], [4.05, 3.232, 5.272], [1.758, 5.692, 9.642], [5.555, 2.891, 5.857], [0.024, 9.267, 12.451], [9.461, 0.794, 8.703], [3.743, 1.508, 8.828], [9.966, 0.881, 7.173], [5.479, 9.401, 10.074], [0.534, 10.145, 6.861], [2.902, 4.169, 6.005], [2.411, 9.718, 8.6], [5.996, 6.06, 9.904], [6.595, 4.036, 5.345], [6.108, 4.414, 11.869], [0.008, 2.388, 6.897], [5.301, 0.461, 12.207], [4.779, 2.037, 14.851], [3.831, 5.608, 11.317], [3.129, 7.044, 13.979], [0.559, 6.25, 8.711], [9.084, 4.483, 5.943], [4.516, 9.861, 11.302], [1.488, 8.949, 7.515], [4.613, 3.75, 9.764], [8.576, 0.774, 6.363], [6.12, 1.372, 5.682], [6.996, 5.216, 7.644], [7.029, 0.372, 6.618], [2.217, 5.552, 11.208], [2.605, 8.134, 6.629], [6.599, 0.377, 8.242], [6.583, 7.89, 6.171], [2.091, 3.819, 18.278], [2.751, 9.273, 19.082], [6.54, 5.637, 22.72], [1.621, 0.389, 20.914], [4.198, 7.552, 15.552], [2.732, 9.136, 21.196], [9.216, 8.209, 16.404], [9.398, 3.887, 20.715], [6.884, 7.12, 17.754], [2.226, 7.481, 18.302], [0.202, 3.774, 18.065], [8.684, 3.803, 18.08], [4.098, 2.139, 22.684], [7.532, 5.281, 12.899], [0.146, 0.385, 22.301], [4.151, 0.389, 20.72], [9.347, 2.138, 22.675], [2.735, 2.138, 21.205], [7.982, 5.636, 21.192], [9.345, 5.641, 22.671], [6.542, 9.132, 22.72], [0.731, 5.588, 15.09], [1.289, 2.137, 22.728], [5.397, 0.383, 22.305], [4.149, 3.886, 20.721], [8.447, 6.585, 14.449], [8.912, 2.948, 16.215], [6.868, 3.884, 20.913], [5.628, 7.884, 18.992], [5.396, 7.384, 22.298], [4.26, 7.468, 17.704], [5.396, 3.885, 22.306], [7.984, 2.136, 21.198], [9.887, 9.36, 13.952], [5.568, 9.811, 18.666], [1.619, 3.887, 20.915], [2.619, 5.611, 19.02], [6.664, 4.204, 17.259], [9.396, 7.385, 20.709], [6.868, 0.385, 20.911], [2.209, 7.945, 16.362], [4.085, 8.528, 12.086], [6.936, 5.954, 15.982], [0.144, 3.886, 22.304], [7.229, 0.388, 17.908], [2.732, 5.638, 21.198], [1.288, 5.639, 22.722], [9.4, 0.39, 20.713], [7.973, 2.01, 18.832], [4.146, 7.384, 20.714], [6.541, 2.133, 22.724], [3.86, 0.511, 18.59], [8.887, 5.632, 16.817], [8.291, 5.56, 19.178], [5.142, 3.613, 16.102], [2.775, 2.116, 19.082], [4.03, 9.53, 14.852], [6.272, 7.756, 15.168], [3.191, 0.371, 16.752], [0.143, 7.386, 22.296], [7.998, 9.151, 18.981], [1.615, 7.387, 20.904], [4.098, 9.134, 22.67], [7.982, 9.135, 21.19], [7.944, 9.145, 14.966], [5.403, 1.527, 17.47], [6.866, 7.386, 20.903], [1.29, 9.133, 22.72], [8.919, 7.329, 18.453], [9.348, 9.137, 22.666], [4.097, 5.639, 22.676], [6.518, 10.2, 16.073], [6.637, 4.513, 14.61], [9.103, 4.155, 12.75], [9.867, 6.571, 15.635], [0.322, 7.099, 18.118], [3.11, 3.681, 16.571], [4.793, 0.467, 15.697], [4.826, 5.629, 15.896], [1.469, 9.89, 15.401], [1.506, 3.737, 14.302], [7.4, 9.917, 13.25], [0.762, 1.608, 15.784]]}, "structure_after_r2SCAN": {"cell_angstrom": [10.5, 10.5, 28.0], "elements": "O O Si O O O O Si Si O O Si O O O Si O O Si Si Si O O Si O O O Si O O Si Si O O O O O Si Si O O O Si Si O O Si O O Si O O O O O O O O O Si O Si Si O O O O Si Si O O Si Hf O O O Hf Hf O O O Hf O Hf O Hf Hf O O Hf Hf O O O O Hf O O O O Hf Hf O Hf Hf O O O O O O O O O Hf Hf Hf Hf O O O O O Hf O O Hf O O O O Hf O O O Hf Hf O O O Hf O O O O O Ti O O Ti O Pr Pr O O", "tags": "10001011101011000110110111110011001110110101000100010101111001010000100011221212111121222222212221121212211211221112122212211111111212221122122111111111111", "positions_angstrom": [[9.7, 2.534, 10.968], [0.514, 7.755, 8.07], [7.578, 5.099, 6.109], [5.448, 2.96, 7.463], [10.302, 10.652, 11.406], [6.96, 9.418, 5.892], [10.038, 8.161, 11.606], [9.036, 2.932, 12.41], [2.608, 0.578, 9.458], [1.35, 4.02, 5.525], [1.68, 9.472, 12.891], [0.034, 3.964, 6.509], [1.242, 1.41, 9.661], [2.09, 7.385, 11.625], [3.249, 5.728, 5.755], [6.077, 6.374, 8.363], [7.47, 6.648, 5.535], [9.673, 6.485, 9.633], [10.2, 1.206, 10.161], [3.808, 7.034, 6.519], [6.996, 0.966, 12.038], [7.489, 2.432, 12.443], [5.039, 7.69, 5.69], [9.73, 2.638, 15.419], [1.601, 4.84, 12.352], [8.219, 8.846, 9.667], [7.565, 0.68, 10.56], [5.152, 4.95, 10.727], [6.71, 7.757, 7.796], [0.316, 5.029, 7.7], [7.056, 9.998, 9.564], [2.827, 8.255, 12.73], [4.504, 6.445, 7.893], [2.979, 3.756, 7.596], [9.659, 2.246, 13.77], [3.194, 0.097, 10.87], [7.78, 6.995, 11.488], [4.164, 3.02, 8.42], [8.909, 7.61, 10.54], [8.894, 1.434, 16.199], [4.05, 3.232, 5.272], [1.741, 5.777, 9.697], [5.555, 2.891, 5.857], [0.058, 9.425, 12.421], [9.461, 0.794, 8.703], [3.743, 1.508, 8.828], [9.966, 0.881, 7.173], [5.627, 9.479, 10.177], [0.534, 10.145, 6.861], [2.902, 4.169, 6.005], [2.411, 9.718, 8.6], [5.991, 6.063, 9.894], [6.595, 4.036, 5.345], [6.126, 4.578, 11.921], [0.008, 2.388, 6.897], [5.385, 0.806, 12.053], [4.542, 3.192, 14.755], [3.841, 5.629, 11.315], [3.177, 7.508, 14.106], [0.559, 6.25, 8.711], [9.084, 4.483, 5.943], [4.642, 10.062, 11.325], [1.488, 8.949, 7.515], [4.641, 3.743, 9.775], [8.576, 0.774, 6.363], [6.12, 1.372, 5.682], [6.996, 5.216, 7.644], [7.029, 0.372, 6.618], [2.244, 5.807, 11.254], [2.605, 8.134, 6.629], [6.599, 0.377, 8.242], [6.583, 7.89, 6.171], [2.245, 5.094, 18.276], [2.92, 10.552, 18.97], [6.735, 6.911, 22.577], [1.816, 1.663, 20.771], [4.254, 8.533, 15.485], [2.927, 10.41, 21.053], [8.948, 9.202, 16.222], [9.592, 5.161, 20.572], [6.908, 8.154, 17.694], [2.334, 8.798, 18.191], [0.423, 5.006, 17.814], [8.875, 5.035, 17.841], [4.292, 3.413, 22.541], [7.488, 5.641, 12.86], [0.34, 1.66, 22.158], [4.346, 1.664, 20.577], [9.541, 3.412, 22.532], [2.93, 3.413, 21.062], [8.177, 6.91, 21.049], [9.54, 6.916, 22.528], [6.736, 10.406, 22.577], [0.638, 6.753, 14.8], [1.484, 3.411, 22.585], [5.591, 1.657, 22.162], [4.343, 5.16, 20.578], [8.292, 7.163, 14.202], [9.208, 4.065, 15.915], [7.062, 5.158, 20.77], [5.778, 9.164, 18.848], [5.59, 8.658, 22.155], [4.376, 8.848, 17.548], [5.59, 5.159, 22.163], [8.178, 3.41, 21.055], [9.986, 9.507, 13.976], [5.704, 11.105, 18.5], [1.813, 5.161, 20.772], [2.731, 6.936, 18.89], [6.896, 5.26, 17.134], [9.59, 8.66, 20.566], [7.063, 1.659, 20.768], [2.299, 9.028, 16.189], [4.28, 8.846, 12.313], [7.029, 6.975, 15.914], [0.338, 5.161, 22.16], [7.384, 1.629, 17.769], [2.927, 6.912, 21.055], [1.482, 6.913, 22.579], [9.594, 1.664, 20.57], [8.157, 3.237, 18.66], [4.341, 8.658, 20.571], [6.735, 3.407, 22.581], [3.993, 1.753, 18.428], [9.044, 6.839, 16.643], [8.538, 6.734, 19.028], [5.209, 4.637, 16.104], [2.934, 3.358, 18.96], [4.004, 10.568, 14.644], [6.3, 8.832, 15.139], [3.248, 1.435, 16.615], [0.338, 8.66, 22.152], [8.051, 10.343, 18.798], [1.809, 8.661, 20.76], [4.293, 10.408, 22.527], [8.177, 10.409, 21.047], [7.792, 10.229, 14.986], [5.453, 2.824, 17.272], [7.061, 8.66, 20.76], [1.484, 10.407, 22.577], [9.007, 8.515, 18.218], [9.542, 10.411, 22.523], [4.291, 6.913, 22.533], [6.488, 11.463, 15.881], [6.439, 5.39, 14.61], [9.067, 4.51, 12.665], [9.771, 7.753, 15.077], [0.42, 8.772, 18.051], [3.143, 4.885, 16.518], [4.726, 1.575, 15.479], [4.959, 6.735, 16.1], [1.683, 10.861, 15.031], [1.62, 4.758, 14.62], [7.622, 10.386, 13.041], [0.86, 2.548, 15.548]]}, "notes_on_the_results": {"known_limit": "Where our DFT code holds a lanthanide's 4f shell in the core, it uses pslibrary's PAW files with an added f projector. That projector was set by agreement with VASP, so a repeat in VASP isn't wholly independent. "}, "run_times": ["melt and quench of 2 cells with the learned potential PET-MAD, 64 runs (155 atoms): 2,982 to 7,378 s each on 4 vCPUs (AMD EPYC, Intel Xeon).", "r²SCAN relaxation in our DFT code, 128 runs (155 atoms): 131 to 1,157 s each on 16 vCPUs (AMD EPYC, Intel Xeon).", "HSE06 single point in our DFT code, 4 runs (155 atoms): 582 to 663 s each on 16 vCPUs (AMD EPYC)."]}